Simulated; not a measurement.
{"formula": "Ca4SiBi", "space_group": "C2/c", "property": "magnetic ordering temperature, exchange couplings and magnons", "method": {"name": "r²SCAN linear response, with a classical Monte Carlo", "program": "The DFT code and UppASD 6.0.2"}, "notes": ["The spins are turned slightly, with all the electrons free to relax, and the energy is mapped on E = −Σ J e·e over pairs of unit vectors, so a positive J favours parallel spins.", "The response is on a k-mesh of 288 points, with 132 empty bands and a smearing of 0.1 eV.", "The model leaves out anisotropy, which can hold a collinear order against a small gain.", "The Curie–Weiss temperature is much rougher than an ordering temperature, and can have the wrong sign where couplings compete.", "A coupling's neighbours are the number of such pairs that an atom of its first site has, on average.", "An element's sites are numbered as they come in the structure.", "The values leave out spin–orbit coupling."], "caution": "Some of these results are doubtful; see the notes after them.", "values": {"curie_temperature_K": null, "mean_field_temperature_K": null, "curie_weiss_temperature_K": 14, "model_keeps_the_order": false, "magnon_bandwidth_meV": null, "mean_spins_with_what_they_induce_μB": {"Ca1": 0.15, "Bi": 0.08}, "chief_couplings": [{"pair": "Ca1–Bi", "distance_Å": 3.31, "neighbours": 1, "J_meV": -0.07}, {"pair": "Ca1–Bi", "distance_Å": 3.31, "neighbours": 1, "J_meV": -0.01}, {"pair": "Ca1–Bi", "distance_Å": 5.73, "neighbours": 1, "J_meV": 0.34}, {"pair": "Ca1–Bi", "distance_Å": 5.73, "neighbours": 1, "J_meV": 0.09}, {"pair": "Ca1–Ca1", "distance_Å": 3.76, "neighbours": 1, "J_meV": 0.7}, {"pair": "Ca1–Ca1", "distance_Å": 3.96, "neighbours": 1, "J_meV": 0.08}, {"pair": "Ca1–Ca1", "distance_Å": 4.02, "neighbours": 1, "J_meV": 0.17}, {"pair": "Ca1–Ca1", "distance_Å": 4.72, "neighbours": 2, "J_meV": 0.19}, {"pair": "Ca1–Ca1", "distance_Å": 5.19, "neighbours": 1, "J_meV": 0.35}, {"pair": "Ca1–Ca1", "distance_Å": 8.13, "neighbours": 1, "J_meV": 0.26}, {"pair": "Ca1–Ca1", "distance_Å": 8.13, "neighbours": 1, "J_meV": 0.02}, {"pair": "Ca1–Ca1", "distance_Å": 8.41, "neighbours": 2, "J_meV": 0.12}, {"pair": "Ca1–Ca1", "distance_Å": 8.41, "neighbours": 4, "J_meV": -0.01}]}, "structure": {"cell": {"a": 9.57, "b": 13.833, "c": 6.751, "beta": 120.89}, "sites": [["Ca", "8f", 0.1141, 0.1731, 0.0916], ["Ca", "8f", 0.2109, 0.4352, 0.2946], ["Si", "4e", 0, 0.9986, 0.25], ["Bi", "4e", 0, 0.6353, 0.25]], "relaxed_in": "r²SCAN", "starting_structure": "a calculated one from the Alexandria database"}, "ground_state": {"method": "r²SCAN", "program": "dft", "energy_above_hull_meV_per_atom": 93, "magnetic_order": "ferromagnetic"}, "notes_on_the_results": {"notes": ["No d or f shell in it has a moment of over 0.25 μB, so the model takes the atoms with the largest moments for its spins. Such moments needn't act as rigid spins, so its temperatures may be far off.", "In this calculation it is a metal.", "All of one atom's couplings add up to: Ca1 +4.08, Bi +2.55 meV. The model fades them out between 7 and 14 Å, and each sum is of the faded ones, though the chief couplings are given whole. Couplings that aren't listed change these sums markedly.", "Cooled in UppASD, the model ends in another collinear order, 0.37 meV per spin below this order. That gain is 17.2% of the cooled state's energy. In that state the Ca1–Ca1 pairs at 8.13 Å that are parallel in this order have a mean cosine of 0.00, and the Ca1–Ca1 pairs at 8.41 Å that are parallel in this order have a mean cosine of −0.33.", "In a classical Monte Carlo (UppASD) the cooled state orders at 15 K, against 17 K in mean field. Since that state isn't the collinear order that was calculated, neither of its temperatures is given as a value. Couplings from small turns may not hold so far from the calculated order, so they suggest only that turning some spins would lower it. Moments this small change their size as they turn, which the model leaves out, so the temperatures may be wrong by a factor of two or more.", "The remaining notes are on the crystal's structure and ground state.", "DFT often gives a metal weak moments that the real one lacks, so this one's may not be real."]}, "run_times": {"this_property": ["r²SCAN single point (12 atoms, 45 k-points, spin-polarised, light settings): 27 s on 4 vCPUs (Intel Xeon).", "r²SCAN single point with exchange couplings (12 atoms, 288 k-points, spin-polarised): 2.0 h on 16 vCPUs (Intel Xeon).", "UppASD, classical Heisenberg Monte Carlo temperature scan with the model's ground state (6 spins and 538 couplings per cell, supercells of some thousands of spins): 45 s on 16 vCPUs (AMD EPYC).", "Together these used 32 vCPU-hours."]}}